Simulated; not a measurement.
{"guest": "Ti", "face": "NiAl(110)", "about": "Ti in place of Al, from the face inwards. That bears on whether it gathers at the face of a growing film of NiAl, or is buried in it. The face was cut from the crystal with a = 2.88 Å, with Al and Ni outermost.", "method": "Plane-wave PAW DFT in VASP 6.6.1, with its usual datasets at 450 eV. rev-vdW-DF2 made the structures, from the proposals of the learned potential PET-MAD. RPBE, BEEF-vdW and r²SCAN+rVV10 are single points on those, with all lengths scaled to each one's own lattice. The face is an ideal one, in a small cell with no other defect, and energies are electronic unless they say otherwise. The slab is Al36Ni36, 10.3 Å thick with its lowest 24 atoms held, in a cell of 0.70 nm² by 23.7 Å. Its k-mesh is 3×3 for structures and 4×4 shifted for energies, which are extrapolated from a Gaussian smearing of 0.2 eV, and have a dipole correction. The slab's runs have no spin, and each state was tested for a magnet from one start in rev-vdW-DF2. Against rev-vdW-DF2's, lengths are +1.3% in RPBE, +0.7% in BEEF-vdW, -0.7% in r²SCAN+rVV10. The guest is counted from solid Ti, and the atom that it replaces from solid Al, which needn't be in equilibrium with this compound.", "search": "One Al atom was replaced in each of 3 of its planes. At each site, PET-MAD relaxed 32 starts up to 1.5 Å off the site, and DFT the lowest one or two that stayed within 2.4 Å of it and left the other atoms on theirs. Any structure in which whole planes of the film had slid was set aside, even if lower, since these values are for the unfaulted film. The guest may be lower between the atoms, on top of the face, or where a neighbour has filled the site, none of which is sought here, and nor is any barrier.", "known_errors": ["Our check against measurements, mostly quoted ones, had only lone atoms in pure metals, with no halogen and only two on a lattice site. It added the interstitials' zero-point energies. For the deepest H's energy against the enthalpy of solution in the bulk, in 14 cases (H), rev-vdW-DF2 was off by a mean 0.11 eV (24% of their mean size), and by 21% in the changes between them, which met our mark. The first figure is 42% in RPBE, 52% in BEEF-vdW and 23% in r²SCAN+rVV10. For the face's state against the deepest, beside the enthalpy of segregation, in 15 cases (C, S, Si and H), rev-vdW-DF2 was off by a mean 0.29 eV (23% of their mean size), and by 56% in the changes between them, which missed our mark. The first figure is 25% in RPBE, 25% in BEEF-vdW and 30% in r²SCAN+rVV10. Those on a lattice site were off by 0.70 eV (50%) and 0.75 eV (79%), against measurements that we had marked beforehand as weak.", "In random samples, the differences between a case's states and tops moved by a mean 0.01 eV (1% of their mean size) and at most 0.10 eV, in 174 cases, with two more k-points each way in rev-vdW-DF2. Lone atoms' formation energies then moved by a mean 0.01 eV (1% of their mean size) and at most 0.14 eV, in 171 cases. The Bader charges' grid wasn't tested.", "Our DFT code, a second code with its own datasets, differed on the energies between states and tops by a mean 0.02 eV (1% of their mean size) and at most 0.14 eV, in 122 cases, and in r²SCAN+rVV10 by a mean 0.02 eV (1% of their mean size) and at most 0.15 eV, in 122 cases. It didn't repeat the formation energies.", "On lattice sites, a larger slab moved those differences in rev-vdW-DF2 by a mean 0.11 eV (13% of their mean size) and at most 0.53 eV, in 18 cases, and the formation energies by a mean 0.09 eV (5% of their mean size) and at most 0.59 eV, in 20 cases.", "Between the atoms, a larger slab moved those differences in rev-vdW-DF2 by a mean 0.08 eV (4% of their mean size) and at most 0.37 eV, in 9 cases, and the formation energies by a mean 0.05 eV (4% of their mean size) and at most 0.20 eV, in 9 cases.", "With three times the starts, on the same potential, 1 of 119 states and 1 of 15 tops were new or over 0.05 eV lower."], "sites": [{"site_under_the_outermost_atoms_Å": 0.0, "the_guest_lies": "in the site", "formation_energy_eV": {"rev-vdW-DF2": 0.53, "RPBE": 0.49, "BEEF-vdW": 0.54, "r²SCAN+rVV10": 0.52, "range": "0.05 eV, 10% of their mean size", "signs": "agree"}, "energy_over_that_at_4.2_Å_eV": {"rev-vdW-DF2": 0.13, "RPBE": 0.07, "BEEF-vdW": 0.05, "r²SCAN+rVV10": 0.03, "range": "0.10 eV, of values near zero", "signs": "too near zero to tell"}, "in_rev-vdW-DF2": {"move_off_the_site_Å": 0.03, "height_over_the_clean_face's_outermost_atoms_Å": 0.03, "nearest_neighbours_Å": {"Ni": [2.52, 2.52, 2.53, 2.53, 2.54, 2.54], "Al": [2.89, 2.89, 2.96, 2.96]}, "bader_charge_e": 1.19, "largest_move_of_a_film_atom_Å": 0.07, "it_and_its_neighbours_Å": "Ti 0.00 0.00 0.03; Ni 1.43 2.06 -0.20; Ni -1.43 -2.06 -0.20; Ni 2.42 -0.71 -0.20; Ni -2.42 0.71 -0.20; Ni 0.47 -1.33 -2.08; Ni -0.47 1.33 -2.08; Al 0.96 -2.73 0.01; Al -0.96 2.73 0.01; Al -1.93 -0.68 -2.11; Al 1.93 0.68 -2.11"}}, {"site_under_the_outermost_atoms_Å": 2.1, "the_guest_lies": "in the site", "formation_energy_eV": {"rev-vdW-DF2": 0.19, "RPBE": 0.21, "BEEF-vdW": 0.27, "r²SCAN+rVV10": 0.27, "range": "0.08 eV, 34% of their mean size", "signs": "agree"}, "energy_over_that_at_4.2_Å_eV": {"rev-vdW-DF2": -0.22, "RPBE": -0.21, "BEEF-vdW": -0.22, "r²SCAN+rVV10": -0.23, "range": "0.02 eV, 9% of their mean size", "signs": "agree"}, "in_rev-vdW-DF2": {"move_off_the_site_Å": 0.08, "height_over_the_clean_face's_outermost_atoms_Å": -2.05, "nearest_neighbours_Å": {"Ni": [2.39, 2.39, 2.5, 2.5, 2.5, 2.5, 2.55, 2.55], "Al": [2.89, 2.89, 2.91, 2.91]}, "bader_charge_e": 1.23, "largest_move_of_a_film_atom_Å": 0.06, "it_and_its_neighbours_Å": "Ti 0.00 0.00 -2.05; Ni -0.49 1.36 -0.14; Ni 0.49 -1.36 -0.14; Ni 1.44 2.04 -2.14; Ni -1.44 -2.04 -2.14; Ni -2.41 0.68 -2.13; Ni 2.41 -0.68 -2.13; Ni -0.48 1.36 -4.14; Ni 0.48 -1.36 -4.14; Al 0.96 -2.73 -2.11; Al -0.97 2.73 -2.10; Al 1.94 0.69 0.01; Al -1.94 -0.69 0.01"}}, {"site_under_the_outermost_atoms_Å": 4.2, "the_guest_lies": "in the site", "formation_energy_eV": {"rev-vdW-DF2": 0.41, "RPBE": 0.42, "BEEF-vdW": 0.48, "r²SCAN+rVV10": 0.49, "range": "0.08 eV, 18% of their mean size", "signs": "agree"}, "in_rev-vdW-DF2": {"move_off_the_site_Å": 0.04, "height_over_the_clean_face's_outermost_atoms_Å": -4.13, "nearest_neighbours_Å": {"Ni": [2.48, 2.48, 2.5, 2.5, 2.5, 2.5, 2.51, 2.51], "Al": [2.89, 2.89, 2.89, 2.89, 2.91, 2.91]}, "bader_charge_e": 1.24, "largest_move_of_a_film_atom_Å": 0.05, "it_and_its_neighbours_Å": "Ti 0.00 0.00 -4.13; Ni -0.48 1.36 -2.11; Ni 0.48 -1.36 -2.11; Ni 2.41 -0.67 -4.14; Ni -2.41 0.67 -4.14; Ni 1.45 2.03 -4.14; Ni -1.45 -2.03 -4.14; Ni 0.47 -1.35 -6.19; Ni -0.47 1.35 -6.19; Al 1.93 0.68 -2.09; Al -1.93 -0.68 -2.09; Al -0.96 2.72 -4.15; Al 0.96 -2.73 -4.15; Al -1.93 -0.68 -6.19; Al 1.93 0.68 -6.20"}}], "run_times": ["rev-vdW-DF2 single points on a crystal at several volumes in VASP, 3 runs (1 to 2 atoms): 364 to 539 s each on 16 vCPUs (AMD EPYC).", "RPBE single points on a crystal at several volumes in VASP, 3 runs (1 to 2 atoms): 19 to 63 s each on 16 vCPUs (AMD EPYC).", "BEEF-vdW single points on a crystal at several volumes in VASP, 3 runs (1 to 2 atoms): 347 to 542 s each on 16 vCPUs (AMD EPYC).", "r²SCAN+rVV10 single points on a crystal at several volumes in VASP, 3 runs (1 to 2 atoms): 86 to 160 s each on 16 vCPUs (AMD EPYC).", "a search with the learned potential PET-MAD, 4 runs (72 atoms): 39 to 62 s each on 16 vCPUs (AMD EPYC, Intel Xeon).", "rev-vdW-DF2 relaxation of a slab in VASP, with the learned potential PET-MAD choosing the steps, 5 runs (72 atoms): 704 to 1,045 s each on 16 vCPUs (AMD EPYC, Intel Xeon).", "rev-vdW-DF2 single point on a slab in VASP, with Bader's charges by critic2, 4 runs (72 atoms): 453 to 790 s each on 16 vCPUs (AMD EPYC, Intel Xeon).", "RPBE, BEEF-vdW and r²SCAN+rVV10 single points on a slab in VASP, 4 runs (72 atoms): 2,386 to 5,276 s each on 16 vCPUs (AMD EPYC).", "rev-vdW-DF2 test for spin in VASP, 4 runs (72 atoms): 1,270 to 2,165 s each on 16 vCPUs (AMD EPYC)."]}